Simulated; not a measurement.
{"defect": "a vacancy of O", "place": "0.8 Å into the amorphous Al₂O₃ from interface 2, SnO(001) over amorphous Al₂O₃", "stack": "amorphous Al₂O₃ on SnO(001)", "series": ["the O vacancy in a stack of amorphous Al₂O₃ on SnO(001), by its depth at interface 2, SnO(001) over amorphous Al₂O₃"], "model": "The clean cell has 221 atoms and is 10.7 × 10.7 Å in the plane. It repeats 15 Å of SnO and 13 Å of amorphous Al₂O₃, with no vacuum. The periodic stack has 15 Å of SnO(001), at its own lattice, and 13 Å of amorphous Al₂O₃, with two abrupt interfaces and no hydrogen. The glass was melted and quenched between the crystal's faces, with springs to keep the crystal whole, on the learned potential NEP89, and then annealed on the learned potential PET-MAD, while a restraint kept the layers from polarising along the normal. This one was chosen from 8 that r²SCAN+rVV10 relaxed, by their energies, gaps, built-in fields and odd coordinations. r²SCAN+rVV10 aged it by keeping whichever of 350 local disturbances lowered it, and relaxed its atoms and its period. Every Sn keeps its four O neighbours, and the outer ones' lone pairs face the glass. Three of those bond to Al, at 2.65 to 2.96 Å, and no other bond crosses. The disorder of so small a cell leaves a built-in field of about 0.2 V/nm in the SnO, in r²SCAN+rVV10. It is one model of many possible local structures.", "method": "Plane-wave PAW DFT in our DFT code, with waves that fade out about a cutoff of 510 eV and end at 561, the one k-point (¼, ¼, ¼) and 0.01 eV of Gaussian smearing. The meta-GGA r²SCAN and the screened hybrid HSE06 each relaxed all the atoms, at a fixed lattice. In this stack r²SCAN has rVV10 and HSE06 has D3(BJ), and the others have no dispersion. The learned potential PET-MAD, which knows no charge, relaxed 42 starts near this site and proposed 11 forms. Rough neutral single points, and then the relaxed states' orbitals, suggested which charges could be stable with the Fermi level between about -1.6 and 2.1 eV on HSE06's scale below. No charge past ±4 was tried, nor past ±2 in a cell that differs from the clean one only by an O atom or an added H. r²SCAN relaxed the likeliest forms, and some that were built by rule, with the charge +2, +1 or 0. In each charge that it held, it also relaxed any new form among the lowest two that another learned potential found from those forms and 32 or more distortions. That search had two rounds, whose starts and forms are counted together, repeats included. The second had more and other distortions, and handed up to twice as many forms to r²SCAN. HSE06 relaxed the lowest of them and further starts, with the charge +2, +1 or 0. Each charge's lowest state was then solved again, in every functional, with a free spin and a search for lower electronic states. A charge counts only if it stays at the defect. Its periodic images are removed by this study's own solution of Komsa and Pasquarello's model, with a Gaussian charge and a fitted dipole between layers of calculated permittivity, lined up at the far atoms. As a check, HSE06 relaxed each state again in a cell of twice the area, without that search. A layer's band edges are calculated apart, in the same functional on a k-mesh, and lined up by the potential at its inner atoms. They are the bulk material's, and lack a thin layer's confinement, though a monolayer's are those of the lone sheet. A crystal's have r²SCAN's shift from spin–orbit coupling, which nothing else has, and a glass's lie in the tails of its bands. No energy has vibrations or temperature.", "known_errors": "Against 10 measured levels of dangling bonds at Si and SiC under SiO₂, HSE06 was 0.58 eV off on average (28% of the gap). That failed our check, as it did no better between like cases than predicting no change. On Si its +1/0 levels were on average 0.31 eV too low (28%), and its 0/−1 levels 0.13 eV too high (12%). On SiC those of a C adatom over a second-layer C, which may not be the measured centre, were 2.01 eV too high (62%). Against 46 measured levels of main-group defects in bulk crystals, placed in the middle of such stacks' channels, HSE06 gave a value for 43, and was 0.13 eV off on average (7% of the gap). That missed our marks, but beat predicting no change between like cases. Against 24 measured levels of transition metals placed likewise, HSE06 was 0.18 eV off on average (13% of the gap). That passed our check. Against 9 measured levels in insulators, which are less surely assigned, HSE06 gave a value for 7, and was 0.54 eV off on average (8% of the insulator's calculated gap), mostly too low. That missed our marks, but beat predicting no change between like cases. Against 36 measured valence offsets at insulators, HSE06 was 0.73 eV off on average (36% of their size), mostly too low. That missed our marks, but beat predicting no change between like cases. HSE06's isotropic hyperfine couplings were a median of 22% from 9 measured ones. That missed our marks, but beat predicting no change between like cases. A 4×4 k-mesh moved r²SCAN's formation energies of seven defects by up to 0.03 eV (about 1%) in a stack on Si that is 12 Å wide, and a Si vacancy's by 0.18 eV (about 5%) in one of 11 Å. The search for forms had one round unless the method says two, and it can miss a lower one, above all in a glass. After one round, a harder search put some charge over 0.1 eV lower in r²SCAN in 18 of 70 random defects, by 0.55 eV on average (19% of those formation energies) and up to 1.3. After two, a third round did so in 8 of 50 others, by 0.47 eV on average (23% of those formation energies) and up to 1.0. A state with fewer than two unpaired electrons had our DFT code's light search for lower electronic states, and its standard one lowered none of 180 such states. In 139 defects, VASP's r²SCAN levels on the same structures differed by 0.02 eV on average (0.8% of the first layer's HSE06 gap).", "notes": ["In HSE06 these atoms have left their sites in the clean stack, by up to 1.5 Å: in charge +2, Al141. The energies and levels of such a charge include that rearrangement.", "A cell of twice the area moves HSE06's energy of charge +2 by +0.28 eV, so the values aren't converged to better than that.", "No vacancy was annealed. An ionic glass can close up around an ionised one, so charge +2 may reach lower forms, which would raise its levels. In two bulk cells of amorphous IGZO, anneals gained 0.5 to 0.9 eV, though much of that may have been the glass's own ageing.", "The defect may have further levels in its own layer's wider gap, since a charge whose orbital lies in the bands of SnO can't be kept on it here.", "At a level outside the gap of SnO, one of the two charges would in time give its carrier to those bands. It stays at the defect here, since this thin cell's gap is wider or its own atoms hold it."], "conventions": "Edges, levels and orbitals count from each functional's own valence edge of SnO, where that layer comes nearest to the defect. A formation energy has the Fermi level there, and exchanges atoms with O₂ molecules. Atoms keep their numbers in the clean stack. The near atoms' places count from the defect's centre, with z across the layers. Each is at its periodic image nearest that, so a bond may cross the cell's edge. An IAO charge is an atom's charge in our DFT code's intrinsic atomic orbitals. A distortion includes any shift of whole layers against each other, which so small a cell can exaggerate.", "the_site_in_the_clean_stack_in_HSE06": {"atoms": [{"atom": "O176", "bonds_angstrom": ["Al 1.705", "Al 1.726"], "bond_angles_degrees": [122.1], "iao_charge": -0.95}], "distances_between_its_neighbours_angstrom": [3.0]}, "band_edges_eV": {"HSE06": {"SnO": {"valence": 0.0, "conduction": 0.24}, "amorphous Al₂O₃": {"valence": -3.37, "conduction": 2.07}}, "HISS": {"SnO": {"valence": 0.0, "conduction": 0.4}, "amorphous Al₂O₃": {"valence": -3.98, "conduction": 2.52}}, "TASK": {"SnO": {"valence": 0.0, "conduction": 0.43}, "amorphous Al₂O₃": {"valence": -3.0, "conduction": 3.12}}, "r²SCAN": {"SnO": {"valence": 0.0, "conduction": -0.01}, "amorphous Al₂O₃": {"valence": -2.68, "conduction": 1.61}}, "G₀W₀ from HSE06, in the bulk crystal, on HSE06's scale, with no like correction to the defect's levels": {"known_error": "G₀W₀'s edges aren't shown to be better than the hybrids'. It has no vertex terms or vibrations, its gap of Si is 1.41 eV, or 26% over the 1.12 measured at room temperature, and a start from r²SCAN made seven crystals' gaps 6 to 15% narrower.", "SnO": {"valence": -0.73, "conduction": 0.07}}}, "lowest held charges as the Fermi level rises through the gap of SnO": {"HSE06": ["0"], "HISS": ["+2", "0"], "TASK": ["0"], "r²SCAN": ["0"]}, "charge_transition_levels": [{"charges": "+2/+1", "eV": {"HSE06": 0.33, "HISS": 0.4, "TASK": 0.41, "r²SCAN": -0.11}, "against SnO": {"over the conduction edge": ["HSE06"], "in the gap": ["HISS", "TASK"], "under the valence edge": ["r²SCAN"]}, "in_HSE06": {"both_charges_can_be_the_lowest": false, "mass_weighted_distortion_angstrom_root_u": 15.0, "that without the shift of the whole SnO against the rest": 12.8, "note": "The two charges differ in their bonds, so the distortion and any relaxation energy include that rebonding, which may have a barrier.", "from the edges of SnO, eV": {"over_valence": 0.33, "under_conduction": -0.09}, "from the edges of amorphous Al₂O₃, eV": {"over_valence": 3.7, "under_conduction": 1.74}, "eV in a cell of twice the area": 0.06}}, {"charges": "+2/0", "eV": {"HSE06": -0.02, "HISS": 0.08, "TASK": -0.04, "r²SCAN": -0.3}, "against SnO": {"under the valence edge": ["HSE06", "TASK", "r²SCAN"], "in the gap": ["HISS"]}, "in_HSE06": {"both_charges_can_be_the_lowest": true, "mass_weighted_distortion_angstrom_root_u": 20.1, "that without the shift of the whole SnO against the rest": 14.5, "note": "The two charges differ in their bonds, so the distortion and any relaxation energy include that rebonding, which may have a barrier.", "from the edges of SnO, eV": {"over_valence": -0.02, "under_conduction": 0.27}, "from the edges of amorphous Al₂O₃, eV": {"over_valence": 3.34, "under_conduction": 2.09}, "eV in a cell of twice the area": -0.16}}, {"charges": "+1/0", "eV": {"HSE06": -0.38, "HISS": -0.24, "TASK": -0.5, "r²SCAN": -0.49}, "against SnO": {"under the valence edge": ["HSE06", "HISS", "TASK", "r²SCAN"]}, "in_HSE06": {"both_charges_can_be_the_lowest": false, "mass_weighted_distortion_angstrom_root_u": 7.3, "that without the shift of the whole SnO against the rest": 3.7, "from the edges of SnO, eV": {"over_valence": -0.38, "under_conduction": 0.62}, "from the edges of amorphous Al₂O₃, eV": {"over_valence": 2.99, "under_conduction": 2.45}, "at the fixed atoms of charge +1": {"vertical_level_eV": 0.65, "relaxation_energy_eV": 1.03}, "eV in a cell of twice the area": -0.38}}], "U = E(q+1) + E(q−1) − 2E(q), in eV, by q": {"+1": {"HSE06": -0.71, "HISS": -0.64, "TASK": -0.92, "r²SCAN": -0.37}}, "charge_states": [{"charge": "+2", "formation_energy_eV": {"HSE06": 5.91, "HISS": 5.93, "r²SCAN": 6.59}, "in_HSE06": {"net_spin_moment_mu_B": 0, "atoms": [{"atom": "Al141", "bonds_angstrom": {"O158": 1.701, "O211": 1.754, "O187": 1.865, "Sn2": 2.835}, "bond_angles_degrees": [96.6, 103.7, 104.1, 109.9, 120.0, 123.3], "iao_charge": 1.1, "iao_charge_in_the_clean_stack": 1.33}, {"atom": "Al101", "bonds_angstrom": {"O212": 1.767, "O194": 1.787, "O190": 1.821, "Sn7": 2.695}, "bond_angles_degrees": [93.4, 93.7, 96.0, 96.4, 109.2, 152.0], "iao_charge": 1.07, "iao_charge_in_the_clean_stack": 1.22}, {"atom": "Al109", "bonds_angstrom": {"O173": 1.81, "O193": 1.82, "O183": 1.897, "O191": 1.957, "O187": 2.035}, "iao_charge": 1.31, "iao_charge_in_the_clean_stack": 1.34}, {"atom": "O158", "bonds_angstrom": {"Al141": 1.701, "Al140": 1.765}, "bond_angles_degrees": [139.7], "iao_charge": -0.94, "iao_charge_in_the_clean_stack": -0.92}, {"atom": "Al118", "bonds_angstrom": {"O154": 1.744, "O204": 1.76, "O190": 1.764, "O168": 1.773}, "bond_angles_degrees": [85.9, 106.7, 108.8, 111.6, 112.0, 126.9], "iao_charge": 1.37, "iao_charge_in_the_clean_stack": 1.33}, {"atom": "O191", "bonds_angstrom": {"Al106": 1.804, "Al140": 1.893, "Al109": 1.957}, "bond_angles_degrees": [86.7, 99.6, 143.9], "iao_charge": -0.89, "iao_charge_in_the_clean_stack": -0.9}, {"atom": "O154", "bonds_angstrom": {"Al118": 1.744, "Al113": 1.747, "Al146": 1.901}, "bond_angles_degrees": [92.5, 118.5, 124.9], "iao_charge": -0.91, "iao_charge_in_the_clean_stack": -0.86}], "distances_across_the_defect_angstrom": {"Al141–Al101": 4.18}, "new_bonds_angstrom": {"Sn2–Al141": 2.84, "Al109–O191": 1.96, "Al117–O162": 2.04, "Al141–O187": 1.86}, "broken_bonds_angstrom": {"Al109–O158": 2.9, "Al118–O191": 2.79, "Al141–O154": 3.59}, "largest_move_of_a_host_atom_angstrom": {"within 5 Å": 1.57, "beyond": 0.5}, "included_correction_for_periodic_images_eV": 0.11, "near_atoms_angstrom": {"Al101": [-1.85, -0.61, -0.09], "O158": [-0.5, 1.87, -0.78], "Al141": [1.11, 2.31, -0.48], "O190": [-1.9, -0.05, -1.83], "Sn7": [-1.08, -0.32, 2.47], "O154": [0.83, -0.45, -2.75], "O211": [2.49, 1.41, -1.09], "O194": [-2.08, -2.38, -0.03], "Al118": [-0.84, -0.92, -2.93], "O204": [-0.38, -2.42, -2.12], "Al140": [-1.7, 1.97, -2.07], "O93": [0.21, 1.08, 3.32], "O212": [-3.56, -0.27, 0.19], "O207": [2.87, -1.83, -1.46], "Sn2": [1.57, 2.43, 2.32], "Al146": [1.41, -2.25, -2.62], "Al132": [-1.23, -3.55, -1.09], "O191": [-0.76, 1.76, -3.7], "Al113": [1.69, 0.63, -3.82], "O187": [1.37, 3.83, -1.53], "O193": [1.77, 2.34, -3.44], "Al109": [0.27, 3.34, -3.17], "O183": [-1.45, 3.81, -2.52], "O168": [-1.67, -1.33, -4.45], "Al106": [-0.84, 2.04, -5.48], "O173": [0.44, 4.48, -4.57]}}, "change of HSE06's formation energy in a cell of twice the area, eV": 0.28, "higher_forms_without_the_electronic_search": {"HSE06": [{"eV_higher": 0.3, "net_spin_moment_mu_B": 0, "new_bonds_angstrom": {"Sn2–Al141": 2.81, "Al101–O204": 1.94, "Al117–O162": 1.98, "Al141–O187": 1.88}, "broken_bonds_angstrom": {"Al118–O204": 2.62, "Al141–O154": 3.59}}], "r²SCAN": [{"eV_higher": 0.15, "net_spin_moment_mu_B": 0, "new_bonds_angstrom": {"Sn2–Al141": 2.82, "Al101–O204": 1.94, "Al117–O162": 1.99, "Al141–O187": 1.89}, "broken_bonds_angstrom": {"Al118–O204": 2.63, "Al141–O154": 3.59}}, {"eV_higher": 0.29, "net_spin_moment_mu_B": 0, "new_bonds_angstrom": {"Al141–O193": 1.92}, "broken_bonds_angstrom": {"Al117–O211": 3.13}}, {"eV_higher": 0.54, "net_spin_moment_mu_B": 0, "new_bonds_angstrom": {"Al141–O190": 1.89}, "broken_bonds_angstrom": {"Al117–O211": 3.22, "Al133–O190": 2.99, "Al140–O190": 2.4}}]}}, {"charge": "+1", "formation_energy_eV": {"HSE06": 6.24, "HISS": 6.33, "r²SCAN": 6.48}, "in_HSE06": {"net_spin_moment_mu_B": 1, "atoms": [{"atom": "Al141", "bonds_angstrom": {"O158": 1.723, "O211": 1.732, "O154": 1.885}, "bond_angles_degrees": [97.1, 104.0, 116.9], "iao_charge": 1.07, "iao_charge_in_the_clean_stack": 1.33}, {"atom": "Al101", "bonds_angstrom": {"O194": 1.788, "O212": 1.797, "O190": 1.842, "Sn7": 2.785}, "bond_angles_degrees": [89.3, 90.9, 93.3, 94.7, 108.7, 156.5], "iao_charge": 0.92, "iao_charge_in_the_clean_stack": 1.22}], "distances_across_the_defect_angstrom": {"Al141–Al101": 3.09}, "largest_move_of_a_host_atom_angstrom": {"within 5 Å": 0.36, "beyond": 0.26}, "hirshfeld_spins": {"Al141": 0.37, "Al101": 0.18, "Sn7": 0.1}, "hyperfine_couplings_MHz": [{"atom": "Sn7", "isotope": "Sn-119", "isotropic": -4187.2, "principal_values": [-4278.2, -4152.1, -4131.3]}, {"atom": "Al141", "isotope": "Al-27", "isotropic": 525.9, "principal_values": [496.1, 496.4, 585.1]}, {"atom": "Al101", "isotope": "Al-27", "isotropic": 79.7, "principal_values": [67.0, 69.9, 102.3]}, {"atom": "O190", "isotope": "O-17", "isotropic": -32.5, "principal_values": [-45.8, -25.9, -25.8]}], "localised_orbitals": [{"eV": -1.75, "spin": "up", "filling": 1.0, "share_on_the_near_atoms": 0.35, "largest_shares": {"Al141": 0.14, "Al101": 0.07, "Sn7": 0.05, "Sn23": 0.03}}, {"eV": 0.46, "spin": "down", "filling": 0.0, "share_on_the_near_atoms": 0.8, "largest_shares": {"Al141": 0.29, "Al101": 0.19, "Sn7": 0.11}}], "included_correction_for_periodic_images_eV": 0.04, "near_atoms_angstrom": {"Al141": [0.78, 0.93, -1.15], "Al101": [-1.74, -0.54, -0.1], "O190": [-1.9, 0.08, -1.83], "O158": [-0.28, 2.22, -1.58], "O154": [0.86, -0.14, -2.7], "Sn7": [-1.11, -0.41, 2.61], "O211": [2.47, 1.29, -1.05], "O194": [-2.09, -2.29, -0.09], "O204": [-0.39, -2.12, -2.25], "Al118": [-0.88, -0.56, -3.17], "O212": [-3.47, -0.16, 0.17], "Al140": [-1.82, 2.02, -2.41], "Sn2": [1.63, 2.23, 2.41], "Al146": [1.39, -2.13, -2.65], "O93": [0.2, 0.87, 3.58], "O207": [2.91, -1.71, -1.54], "Al132": [-1.21, -3.34, -1.23]}}, "change of HSE06's formation energy in a cell of twice the area, eV": 0.01}, {"charge": "0", "formation_energy_eV": {"HSE06": 5.86, "HISS": 6.09, "r²SCAN": 5.99}, "in_HSE06": {"net_spin_moment_mu_B": 0, "atoms": [{"atom": "Al141", "bonds_angstrom": {"O158": 1.76, "O211": 1.789, "O154": 2.01, "Al101": 2.735}, "bond_angles_degrees": [90.4, 92.9, 94.8, 97.2, 107.7, 158.0], "iao_charge": 0.88, "iao_charge_in_the_clean_stack": 1.33}, {"atom": "Al101", "bonds_angstrom": {"O194": 1.84, "O212": 1.852, "O190": 1.899, "Al141": 2.735, "Sn7": 2.943}, "iao_charge": 0.78, "iao_charge_in_the_clean_stack": 1.22}], "distances_across_the_defect_angstrom": {"Al141–Al101": 2.73}, "largest_move_of_a_host_atom_angstrom": {"within 5 Å": 0.18, "beyond": 0.07}, "localised_orbitals": [{"eV": -0.99, "spin": "both", "filling": 1.0, "share_on_the_near_atoms": 0.53, "largest_shares": {"Al141": 0.17, "Al101": 0.12, "Sn7": 0.09}}], "included_correction_for_periodic_images_eV": -0.01, "near_atoms_angstrom": {"Al141": [0.68, 0.89, -1.04], "Al101": [-1.57, -0.45, -0.23], "O190": [-1.95, 0.11, -2.01], "O158": [-0.25, 2.24, -1.69], "O154": [0.87, -0.13, -2.76], "O211": [2.41, 1.34, -1.1], "Sn7": [-1.17, -0.52, 2.68], "O194": [-2.05, -2.22, -0.14], "O204": [-0.4, -2.1, -2.34], "O212": [-3.35, -0.08, 0.1], "Al118": [-0.86, -0.53, -3.25], "Sn2": [1.58, 2.14, 2.51], "Al146": [1.4, -2.06, -2.69], "Al140": [-1.81, 2.04, -2.5], "O207": [2.95, -1.66, -1.55], "Al132": [-1.2, -3.29, -1.28], "O93": [0.16, 0.78, 3.7]}}, "change of HSE06's formation energy in a cell of twice the area, eV": 0.0}], "to_add_to_HSE06's_formation_energies_eV": {"with O from amorphous Al₂O₃ that is in equilibrium with the element Al": -5.04}, "agreement_of_the_functionals": {"formation_energies_of_one_sign": "3 of 3"}, "run_times": ["r²SCAN relaxation in our DFT code, 14 runs (220 to 221 atoms): 77 to 387 s each on 16 vCPUs (AMD EPYC, Intel Xeon, Intel Xeon 6975P-C).", "search of the defect's forms with the learned potential PET-MAD, 2 runs (220 atoms): 170 to 199 s each on 16 vCPUs (AMD EPYC).", "r²SCAN single point with a search for lower states in our DFT code, 5 runs (220 to 221 atoms): 106 to 474 s each on 16 vCPUs (AMD EPYC, Intel Xeon).", "r²SCAN rough single points on the proposed forms in our DFT code, 4 runs (220 atoms): 62 to 221 s each on 16 vCPUs (AMD EPYC, AMD EPYC 9755, Intel Xeon).", "relaxations with a learned potential, and not DFT, 6 runs (220 atoms): 5 to 18 s each on one shared H100.", "r²SCAN relaxation in our DFT code, 2 runs (220 to 221 atoms): 15 to 18 s each on one H100.", "r²SCAN single point with a search for lower states in our DFT code (220 atoms): 13 s on one H100.", "HSE06 relaxation in our DFT code (221 atoms): 338 s on 16 vCPUs (AMD EPYC).", "HSE06 single point with a search for lower states in our DFT code (221 atoms): 36 s on one H200.", "HSE06 relaxation in our DFT code, 8 runs (220 to 442 atoms): 18 to 89 s each on one H100.", "HSE06 single point with a search for lower states in our DFT code, 4 runs (220 atoms): 35 to 38 s each on one H100.", "HISS single point with a search for lower states in our DFT code, 3 runs (220 atoms): 48 to 50 s each on one H100.", "HISS single point with a search for lower states in our DFT code (221 atoms): 60 s on one H200.", "TASK single point with a search for lower states in our DFT code, 3 runs (220 atoms): 13 to 15 s each on one H100.", "TASK single point with a search for lower states in our DFT code (221 atoms): 124 s on 16 vCPUs (AMD EPYC).", "single point with HSE06+D3(BJ) in our DFT code (4 atoms): 22 s on 16 vCPUs (Intel Xeon)."]}